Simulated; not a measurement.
{"formula": "Ti5CuSb3", "space_group": "P6_3/mcm", "property": "surface energy and work function", "of": {"face": "(0 0 0 1)", "termination": "half a plane of Ti2Cu, with Ti3Sb3 at 1.37 Å beneath it as cut"}, "method": {"name": "r²SCAN on a slab", "program": "dft", "known_error": "In our r²SCAN tests, work functions were 0.2 eV too low on average and up to 0.7 (37 faces of 16 crystals), and five elements' mean surface energies within 21% of measurement; compounds' are untested."}, "notes": ["The surface stress is rough: in our test on one face of a metal, it went from 0.8 to 1.9 N/m with the mesh and the thickness.", "The cut leaves half of one plane on each side, and a face that ends in a whole plane can have very different values.", "The cut breaks 24.4 Ti–Ti (2.74 to 3.50 Å), 20.9 Ti–Sb (2.88 to 2.90 Å), 5.2 Ti–Cu (2.57 Å) and 1.7 Cu–Cu (2.74 Å) bonds per nm², for the two new faces together.", "The slab is bare and stoichiometric. A learned potential (PET-OMat) chose its cut and starting positions, from which r²SCAN relaxed it. A reconstruction may have been missed, and no other thickness was tried.", "The values leave out spin–orbit coupling."], "structure": {"cell": {"a": 8.145, "c": 5.476}, "sites": [["Ti", "4d", "1/3", "2/3", 0], ["Ti", "6g", 0.2671, 0, 0.25], ["Cu", "2b", 0, 0, 0], ["Sb", "6g", 0.617, 0, 0.25]], "relaxed_in": "r²SCAN", "starting_structure": "a calculated one from the Materials Project", "slab": {"atoms": 72, "thickness_A": 11.0, "surface_cell": {"a": 8.15, "b": 14.11, "gamma": 90.0}}}, "values": {"surface_energy_J_per_m2": 1.43, "work_function_eV": 3.45, "tensile_surface_stress_averaged_over_directions_N_per_m": 1.9, "outer_atoms_move_out_from_slab_middle_A": {"Ti": -0.27, "Cu": -0.27}}, "ground_state": {"method": "r²SCAN", "program": "dft", "energy_above_hull_meV_per_atom": 0, "magnetic_order": "none"}, "notes_on_the_results": {"notes": ["Another cut of this face gives 1.46 J/m², as the mean of its two sides."]}, "run_times": {"this_property": ["The learned potential PET-OMat, first guess at the structure, which DFT may not use (18 atoms): 7 s on 4 vCPUs (AMD EPYC).", "The learned potential PET-OMat, screening and relaxations of candidate slabs, 3 runs (at most 112 atoms): from 54 s (1 face) to 2.6 min (11 faces) on 16 vCPUs, summing to 5.4 min.", "r²SCAN relaxation in a fixed cell (36 atoms, 35 k-points, cell with vacuum, 4 steps): 83 s on 4 vCPUs (AMD EPYC 9R45).", "r²SCAN single point, 2 runs (36 atoms): 4 s (70 k-points, cell with vacuum) and 5 s (336 k-points) on one H100 GPU.", "r²SCAN single point (18 atoms, 700 k-points): 10 min on 4 vCPUs (AMD EPYC 7R43).", "r²SCAN relaxation in a fixed cell, 3 runs (cell with vacuum): from 45 s (36 atoms, 25 k-points, 5 steps) to 15 min (108 atoms, 12 k-points, 10 steps) on 16 vCPUs (Intel Xeon), summing to 23 min.", "r²SCAN relaxation in a fixed cell (108 atoms, 12 k-points, cell with vacuum, 7 steps): 13 s on one H100 GPU.", "r²SCAN single point, 6 runs: from 31 s (18 atoms, 588 k-points) to 4.8 min (72 atoms, 28 k-points, cell with vacuum) on 16 vCPUs, summing to 17 min.", "Together these used 13 vCPU-hours and 23 s of an H100.", "These runs were for 5 cuts of its faces together."]}}